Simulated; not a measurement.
{"subject": "Segregation of B as an interstitial to the coincidence interface of tetragonal MoSi2(110) with N-terminated WC-type TaN(0001)", "series": ["Guests as interstitials at the coincidence interface of tetragonal MoSi2(110) with N-terminated WC-type TaN(0001), in which the guest changes", "B as an interstitial at the interfaces of MoSi2 (C11b), in which the other material or the faces that meet changes"], "method": "Plane-wave PAW r²SCAN, at a cutoff of 510 eV, with no spin–orbit coupling, zero-point energy or entropy. The periodic cell has 141 sites and one guest for every 0.71 nm² of the interface, 9.0 Å from its images. Its size is fixed, and its second interface, whose atoms are held, is 14.3 Å away across the MoSi2. The learned potential PET-MAD proposed forms at the interface from 66 starts. r²SCAN relaxed 6 of those forms, mostly the likeliest to be lowest. The perfect crystal, in a cell of 81 sites, was searched likewise. Throughout, the perfect crystal included, the guest is an added atom. It may prefer another sort of site, which isn't compared here. A guest beside a vacancy wasn't tried, and a large one may lie lower there. Nor was it tried on the sites of the TaN or inside that, where it may lie lower. Relaxations ran to 0.015 eV/Å, looser than the program's default, on 6 k-points with a Gaussian smearing of 0.25 eV. Each energy is a single point on 33 k-points, at a smearing of 0.15 eV, with a search for lower electronic states, extrapolated to no smearing. In those the program solves a few k-points and interpolates to the rest, which isn't its default, and the search's trials take a coarser mesh. The other cells' meshes are about as dense. The other methods are such single points on r²SCAN's lowest structures, scaled to their own volume of MoSi2: PBEsol (480 eV, lengths × 0.9978) and RPBE (480 eV, lengths × 1.0101). Neighbours are an element's atoms up to 1.25 times as far as its nearest. A segregation energy is a form's energy less that of the guest's lowest form in the perfect crystal, so a negative one means that the interface binds it. The perfect crystal's lowest form was also relaxed in r²SCAN in a cell of 432 sites. That changes its lowest energy by -0.38 eV in r²SCAN, -0.33 eV in PBEsol and -0.31 eV in RPBE, and the segregation energies count from there. Whether the guest would dissolve or precipitate isn't tested.", "known_errors": "In our tests on 6 cases at interfaces, twice the area moved the lowest segregation energy by 0.04 eV on average (8% of the mean size, and at most 0.11 eV), and the change in the work of separation by 0.07 eV on average (8% of the mean size, and at most 0.18 eV). Harder searches on other potentials found a form over 0.05 eV lower, in the bulk or at the interface, in none of 20 random cases, and on the faces in 4 of 20. None of those tests had a compound wire or SiO2. An added guest in a conducting compound has many forms. In MoSi2 and WSi2 a defect's energy can converge slowly with the cell's size. So a weak binding's sign may differ at a lower coverage. ", "lab_check": "Too few measurements could be compared to pass or fail our segregation energies at interfaces. Against the only one, a loosely measured enthalpy at Al's interface with Al₂O₃, r²SCAN bound the guest too weakly, by 57% of the measured size.", "clean_interface": {"method": "r²SCAN", "surface_cells_of_wire_and_partner": [4, 9], "angle_between_their_shortest_lattice_vectors_deg": 0.1, "wire_strain_percent": 0, "partner_principal_strains_percent": [2.8, 2.5], "wire_thickness_A": 14.3, "partner_thickness_A": 10.6, "wire_atoms_in_a_full_layer": 12, "wire_atoms_added_at_the_interface": 6, "wires_outer_layers": [{"atoms": 6, "spacing_from_the_partners_first_layer_A": 1.35}, {"atoms": 12, "spacing_from_the_partners_first_layer_A": 3.45}], "pairs_across_the_interface": {"Mo-N": {"shortest_A": 2.06, "within_2.7_A": {"pairs_per_nm2": 8.5, "mean_A": 2.26}}, "Mo-Ta": {"shortest_A": 2.85, "within_3.89_A": {"pairs_per_nm2": 7.1, "mean_A": 3.18}}, "Si-N": {"shortest_A": 1.71, "within_2.18_A": {"pairs_per_nm2": 9.9, "mean_A": 1.8}}, "Si-Ta": {"shortest_A": 2.56, "within_3.37_A": {"pairs_per_nm2": 7.1, "mean_A": 2.83}}}, "work_of_separation_J_m2": 3.42, "parted_face": "The faces keep the interface's own arrangement or number of atoms, so they aren't both perfect.", "work_of_adhesion_against_a_perfect_face_J_m2": 2.63, "work_of_parting_one_layer_within_the_wire_J_m2": 4.0, "found_by": "learned potentials' searches over translations and the number of the wire's formula units, with the lowest forms relaxed in r²SCAN. The orientation and termination were chosen, and the interface was kept sharp.", "antisites": "The clean interface already has Si near a site of the crystal's Mo (0.3 Å from the plane). Sites here are named by their atoms in the clean cell. So a guest or vacancy in such an atom's place is really on the other sublattice, and its binding includes that antisite's removal, while the other element in its place restores the crystal's order."}, "in_the_perfect_crystal": [{"form": "interstitial", "r²SCAN": {"nearest_site_of_the_clean_cell_A": 1.73, "guest_to_neighbours_A": {"Si": [1.99, 1.99, 1.99, 1.99], "Mo": [2.49, 2.49, 2.49, 2.49]}, "guest_Voronoi_volume_A3": 8.9, "largest_move_of_the_host_A": 0.26, "guest_Bader_charge_e": -2.36}}], "at_the_interface": [{"form": "interstitial, on the plane", "such_places_per_nm2": 1.41, "r²SCAN": {"nearest_site_of_the_clean_cell_A": 1.26, "guest_to_neighbours_A": {"N": [1.4]}, "guest_Voronoi_volume_A3": 12.1, "largest_move_of_the_host_A": 1.23, "guest_Bader_charge_e": 0.5, "segregation_energy_eV": -2.65}}, {"form": "interstitial, on the plane", "such_places_per_nm2": 1.41, "r²SCAN": {"nearest_site_of_the_clean_cell_A": 1.17, "guest_to_neighbours_A": {"N": [1.41]}, "guest_Voronoi_volume_A3": 12.7, "largest_move_of_the_host_A": 1.3, "guest_Bader_charge_e": 0.44, "segregation_energy_eV": -2.1}}, {"form": "interstitial, on the plane", "such_places_per_nm2": 1.41, "r²SCAN": {"nearest_site_of_the_clean_cell_A": 1.55, "guest_to_neighbours_A": {"N": [1.48]}, "guest_Voronoi_volume_A3": 10.8, "largest_move_of_the_host_A": 0.48, "guest_Bader_charge_e": 0.14, "segregation_energy_eV": -2.09}}, {"form": "interstitial, 0.2 Å from the plane", "such_places_per_nm2": 1.41, "r²SCAN": {"nearest_site_of_the_clean_cell_A": 1.56, "guest_to_neighbours_A": {"N": [1.48]}, "guest_Voronoi_volume_A3": 12.0, "largest_move_of_the_host_A": 1.23, "guest_Bader_charge_e": 0.44, "segregation_energy_eV": -2.01}}, {"form": "interstitial, on the plane", "such_places_per_nm2": 1.41, "r²SCAN": {"nearest_site_of_the_clean_cell_A": 1.62, "guest_to_neighbours_A": {"N": [1.43]}, "guest_Voronoi_volume_A3": 12.0, "largest_move_of_the_host_A": 0.33, "guest_Bader_charge_e": 0.34, "segregation_energy_eV": -1.98}}, {"form": "interstitial, on the plane", "such_places_per_nm2": 1.41, "r²SCAN": {"nearest_site_of_the_clean_cell_A": 1.5, "guest_to_neighbours_A": {"N": [1.4]}, "guest_Voronoi_volume_A3": 12.8, "largest_move_of_the_host_A": 0.78, "guest_Bader_charge_e": 0.34, "segregation_energy_eV": -1.72}}], "lowest_form": {"segregation_energy_eV": {"r²SCAN": -2.65, "PBEsol": -2.64, "RPBE": -2.46}, "agreement": "The methods agree on the sign. In r²SCAN, PBEsol and RPBE the interface binds the guest. They span 0.19 eV, or 7% of the largest."}, "cohesion": {"method": "The cell is parted between its two materials by 13 Å of vacuum, with a dipole correction, and relaxed. The change in the work of separation is the guest's energy on the faces less that in its lowest form at the interface (Rice and Wang's measure), so a positive one strengthens it and a negative one embrittles it. This is ideal brittle parting, with no plasticity, and it matters only as far as the guest gathers there. r²SCAN relaxed 9 of the potential's forms on the faces. The two materials stay joined at the cell's second interface.", "lab_check": "This sort missed its lab check, of the sign of a guest's effect on adhesion. With the guest in the lowest form that counted on either face, r²SCAN (in some cases r²SCAN+rVV10) had the right sign in 12 of 13 cases where it lowers a measured adhesion, and in 6 of 11 where it raises one (3 of 11 before we found values on oxides' faces unsound, and stopped counting them). With the guest kept on the wire's face those were 9 of 13 and 9 of 11. Most of the measurements are loose, and a bare face can be far more reactive than a real one.", "doubts": ["Some of these results are doubtful; see the notes after them."], "with_the_guest_on_the_face_of_the_wire": {"form": "added, 0.7 Å beneath the outermost plane of the face of MoSi2, though open to the vacuum, near a site of Si, whose atom it has pushed out", "r²SCAN": {"site_without_the_guest": {"neighbours": "3 Si at a mean 2.63 Å and 2 Mo at a mean 2.53 Å"}, "guest_off_that_site_A": 0.74, "guest_to_neighbours_A": {"Si": [2.12, 2.17, 2.3, 2.34], "Mo": [2.24, 2.42]}, "largest_move_of_the_host_but_for_the_pushed_atom_A": 0.42, "guest_Bader_charge_e": -1.08, "change_in_work_function_eV": 0.08, "segregation_energy_eV": -2.2}, "change_in_work_of_separation_eV_per_guest": {"r²SCAN": 0.45, "PBEsol": 0.46, "RPBE": 0.4}, "at_this_coverage": {"r²SCAN": {"J_m2": 0.1, "percent_of_the_clean_work": 3.0}}, "agreement": "The methods agree on the sign. In r²SCAN, PBEsol and RPBE it raises the work of this parting, which isn't the easiest. They span 0.06 eV, or 13% of the largest."}, "with_the_guest_on_the_face_of_the_other_material": {"form": "added, 0.5 Å beyond the outermost plane of the face of TaN", "r²SCAN": {"guest_to_neighbours_A": {"N": [1.48, 1.49, 1.49]}, "largest_move_of_the_host_A": 0.34, "guest_Bader_charge_e": 2.19, "change_in_work_function_eV": -0.14, "segregation_energy_eV": -3.12}, "change_in_work_of_separation_eV_per_guest": {"r²SCAN": -0.47, "PBEsol": -0.42, "RPBE": -0.36}, "at_this_coverage": {"r²SCAN": {"J_m2": -0.11, "percent_of_the_clean_work": -3.1}}, "agreement": "The methods agree on the sign. In r²SCAN, PBEsol and RPBE it lowers the work of separation of the interface. They span 0.11 eV, or 23% of the largest."}, "notes_on_the_results": {"doubts": ["In r²SCAN, on the faces, the cell without the guest is magnetic, which may be an artefact.", "So its faces are metastable, and the value of a guest that disturbs them is unsure by up to about 0.9 eV."]}}, "structure": {"about": "The lowest form at the interface, relaxed in r²SCAN, in Å, from the guest outwards. The interface is normal to z.", "cell": [[9.035, 0.0, 0.0], [4.496, 7.837, 0.0], [0.503, -0.389, 24.841]], "atoms": "B 0.00 0.00 0.00; N 0.43 0.16 1.32; Mo -0.52 -0.57 -1.98; Si -1.82 -1.27 0.15; Mo 2.19 -0.48 -0.16; Si 1.62 0.86 -2.14; N -2.63 -0.02 1.28; Si -0.60 2.05 -2.06; Ta -1.11 -0.75 2.66; N -1.20 -2.42 1.34; Si 2.33 2.17 -0.18; Ta 0.33 1.90 2.58; Ta 1.89 -0.81 2.65; N -1.29 2.81 1.33; Si 1.78 -2.04 -2.04; N 1.89 -2.60 1.25; Si -2.79 0.69 -2.03; N 1.88 2.68 1.40; N 3.40 0.07 1.46; Si -0.50 -3.19 -2.05; Si -2.69 -1.87 -2.22; N 0.39 0.12 4.06; Ta -2.63 1.80 2.61; Ta 0.33 -3.32 2.57; Mo 1.66 3.41 -2.20; Si 0.58 0.04 -4.35; Mo 4.02 -0.66 -2.17; Si -3.99 -2.31 -0.32; Mo 4.60 1.01 0.04; Ta 3.43 1.87 2.64; Mo -1.67 1.34 -4.34; N -2.63 0.09 4.09; Si -1.64 -1.24 -4.41; N -1.12 -2.50 4.07; Si 3.93 2.16 -2.05; Ta -4.13 -0.79 2.65; Ta -2.63 -3.40 2.61; N -1.15 2.72 4.07; N -4.14 -2.51 1.38; Mo 0.59 -2.55 -4.33; N 1.87 -2.51 4.06; Si 0.57 2.68 -4.35; N 1.88 2.70 4.07; N 3.39 0.11 4.10; Si 2.86 -1.26 -4.32; Mo 2.85 1.35 -4.33; Ta -1.12 -0.76 5.49; Ta 0.37 1.85 5.48; N 5.00 2.75 1.29; Ta 1.88 -0.76 5.49; Si -3.93 0.05 -4.34; Si -1.71 3.95 -4.37; N -4.12 -2.51 4.08; Ta -2.64 1.85 5.48; Mo -3.93 -2.55 -4.39; Si -5.10 -3.26 -2.19; Ta 0.38 -3.38 5.49; Si 2.83 3.98 -4.35; Mo -0.53 -0.60 -6.62; Ta 3.38 1.85 5.51; Si 1.73 0.71 -6.61; N 0.39 0.11 6.89; Ta -4.14 -0.77 5.49; N 4.89 2.72 4.08; Si -0.56 2.00 -6.62; Ta -2.63 -3.38 5.50; Ta -5.63 -3.37 2.63; Si 1.72 -1.91 -6.60; Si 5.10 2.66 -4.34; Si -2.79 0.71 -6.62; Mo 6.22 3.29 -2.12; Si -0.52 -3.21 -6.61; N -2.65 0.10 6.88; Si 6.43 3.60 0.39; N -1.12 -2.51 6.91; Si -2.80 -1.92 -6.63; N -1.13 2.73 6.89; N 1.88 -2.51 6.88; Mo 1.71 3.31 -6.61; N 1.87 2.72 6.93; N 3.38 0.11 6.89; Mo 3.98 -0.59 -6.62; Si 3.96 2.00 -6.62; N -4.13 -2.51 6.89; Ta -1.13 -0.74 8.32; Ta -5.64 -3.38 5.48; Ta 0.35 1.84 8.36; Ta 1.90 -0.77 8.35; N 4.89 2.72 6.91; Ta -2.62 1.84 8.32; Si -5.04 -3.21 -6.63; Si 0.57 0.04 -8.90; Ta 0.38 -3.38 8.40; Si -1.65 -1.24 -8.89; Mo -1.67 1.35 -8.89; Mo 0.60 -2.56 -8.87; Ta 3.38 1.85 8.42; Si 0.59 2.66 -8.86; Ta -4.17 -0.78 8.34; Mo 2.84 1.36 -8.87; Si 2.88 -1.24 -8.88; Ta -2.63 -3.38 8.41; Mo 6.22 3.31 -6.62; N 0.33 0.09 9.67; Si -3.93 0.05 -8.88; Si -1.70 3.95 -8.90; N -1.13 -2.35 9.55; N -2.64 0.11 9.62; Mo -3.92 -2.57 -8.87; N 1.87 -2.52 9.54; Si 2.82 3.95 -8.86; N -1.17 2.70 9.67; N 3.38 0.09 9.55; N 1.76 2.66 9.63; Si 5.12 2.66 -8.89; Ta -5.64 -3.35 8.34; N -4.15 -2.50 9.54; N 5.02 2.64 9.56; Mo -0.53 -0.60 -11.18; Si 1.72 0.71 -11.14; Mo -1.17 0.96 11.21; Si 1.07 -0.31 11.32; Si 1.70 -1.93 -11.10; Si -0.57 1.99 -11.20; Si -1.19 -1.82 11.27; Si -0.50 -3.20 -11.04; Si -2.77 0.72 -11.26; Si 1.19 2.32 11.33; Si -2.82 -1.89 -11.14; Mo 1.69 3.30 -11.10; Si -3.35 -0.31 11.26; Si -1.15 3.53 11.32; Mo 1.15 -2.93 11.49; Mo -2.80 3.31 -11.17; Si 3.98 1.97 -11.14; Mo 3.35 0.89 11.53; Mo -5.04 -0.60 -11.09; Si 3.34 -1.67 11.68; Mo -3.47 -2.92 11.52; Si -5.04 -3.22 -11.14; Si 5.45 2.32 11.27; Si 3.40 3.60 11.76"}, "run_times": ["relaxations with the learned potential PET-MAD, which propose the guest's sites, 4 runs (81 to 141 atoms): 184 to 276 s each on 16 vCPUs (AMD EPYC, Intel Xeon).", "r²SCAN relaxation, 31 runs (81 to 142 atoms): 67 to 3,621 s each on 8 vCPUs (AMD EPYC, AMD EPYC 9755, Intel Xeon).", "r²SCAN single point, with a search for lower electronic states, in the DFT code, 4 runs (81 to 82 atoms): 230 to 507 s each on 8 vCPUs (AMD EPYC).", "PBEsol stresses of the perfect crystal, for its lattice, in the DFT code (3 atoms): 20 s on 16 vCPUs (AMD EPYC).", "PBEsol single point, with a search for lower electronic states, in the DFT code, 4 runs (81 to 82 atoms): 78 to 255 s each on 8 vCPUs (AMD EPYC, Intel Xeon).", "RPBE stresses of the perfect crystal, for its lattice, in the DFT code (3 atoms): 19 s on 16 vCPUs (AMD EPYC).", "RPBE single point, with a search for lower electronic states, in the DFT code, 4 runs (81 to 82 atoms): 99 to 208 s each on 8 vCPUs (AMD EPYC).", "r²SCAN single point, with a search for lower electronic states, in the DFT code, 2 runs (141 atoms): 48 to 127 s each on one H200.", "r²SCAN single point, with a search for lower electronic states, in the DFT code, 6 runs (142 atoms): 636 to 1,496 s each on 16 vCPUs (AMD EPYC, Intel Xeon).", "PBEsol single point, with a search for lower electronic states, in the DFT code (142 atoms): 454 s on 16 vCPUs (AMD EPYC 9755).", "PBEsol single point, with a search for lower electronic states, in the DFT code, 2 runs (141 atoms): 24 to 34 s each on one H200.", "RPBE single point, with a search for lower electronic states, in the DFT code (142 atoms): 354 s on 16 vCPUs (AMD EPYC).", "RPBE single point, with a search for lower electronic states, in the DFT code, 2 runs (141 atoms): 24 to 45 s each on one H200.", "r²SCAN single point, with a search for lower electronic states, in the DFT code, 5 runs (142 to 433 atoms): 57 to 114 s each on one H100.", "PBEsol single point, with a search for lower electronic states, in the DFT code, 5 runs (142 to 433 atoms): 23 to 40 s each on one H100.", "RPBE single point, with a search for lower electronic states, in the DFT code, 5 runs (142 to 433 atoms): 20 to 51 s each on one H100.", "rev-vdW-DF2 stresses of the perfect crystal, for its lattice, in the DFT code (3 atoms): 36 s on 16 vCPUs (Intel Xeon).", "rev-vdW-DF2 single point, with a search for lower electronic states, in the DFT code, 2 runs (81 to 82 atoms): 112 to 179 s each on 8 vCPUs (AMD EPYC, Intel Xeon).", "r²SCAN relaxation (433 atoms): 22 s on one H100.", "rev-vdW-DF2 single point, with a search for lower electronic states, in the DFT code, 2 runs (432 to 433 atoms): 22 to 34 s each on one H100."]}